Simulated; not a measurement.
{"formula": "K2PtCl4", "space_group": "P4/mmm", "property": "effective masses", "method": {"name": "r²SCAN+rVV10 without spin–orbit coupling or phonons, as the bare bands' conductivity masses, averaged over each edge's carriers at 300 K", "program": "The DFT code and BoltzTraP2 26.3.1", "known_error": "We have no test on the edges of a gap that may lie between d levels, whose masses depend strongly on the functional."}, "notes": ["A carrier's mass is the harmonic mean over directions.", "The distance to the next band is the least at one k-point, among the states within 0.1 eV of the edge.", "Spin–orbit coupling on its heavy atoms can change the masses markedly.", "The remaining notes are on the crystal's structure and ground state.", "In our tests on compounds of Rh, Ir, Pd, Pt or Au with oxygen or a halogen, the gap in r²SCAN+rVV10 was typically 30 to 50% narrower than HSE06's, which may itself be too wide.", "With spin–orbit coupling a gap in r²SCAN+rVV10 is usually too narrow, so it needn't be nearer the real one than the gap without."], "caution": "Some of these results are doubtful; see the notes after them.", "values": {"electron_mass_mₑ": 0.89, "electron_masses_by_direction_mₑ": {"in the ab plane": 0.63, "along c": 5.9}, "electron_density_of_states_mass_mₑ": 1.3, "effective_density_of_conduction_states_at_300_K_per_cm3": 3.5e+19, "conduction_bottom_at": "M", "distance_to_the_next_conduction_band_eV": 3.68, "hole_mass_mₑ": 2.6, "hole_masses_by_direction_mₑ": {"in the ab plane": 28, "along c": 0.93}, "hole_density_of_states_mass_mₑ": 9.7, "effective_density_of_valence_states_at_300_K_per_cm3": 7.6e+20, "valence_top_at": "A", "distance_to_the_next_valence_band_eV": 0.0}, "structure": {"cell": {"a": 6.958, "c": 4.045}, "sites": [["K", "2e", 0, 0.5, 0.5], ["Pt", "1a", 0, 0, 0], ["Cl", "4j", 0.2351, 0.2351, 0]], "relaxed_in": "r²SCAN+rVV10", "starting_structure": "a measured one from the Crystallography Open Database"}, "ground_state": {"method": "r²SCAN+rVV10", "program": "dft", "energy_above_hull_meV_per_atom": 16, "magnetic_order": "none"}, "notes_on_the_results": {"notes": ["With spin–orbit coupling the valence top is at R, so the holes' masses may differ from these."]}, "run_times": {"this_property": ["r²SCAN+rVV10 single point with band energies (7 atoms, 48 k-points, bands at 36 k-points): 11 s on 4 vCPUs (AMD EPYC).", "r²SCAN+rVV10 single point with band energies, 4 runs (7 atoms, 48 k-points): from 7 s (bands at 248 k-points) to 10 s (bands at 320 k-points) on 16 vCPUs (AMD EPYC), summing to 33 s.", "BoltzTraP2, band interpolation and Boltzmann transport (7 atoms, 5 bands, 436 irreducible k-points): 4 s on 4 vCPUs (AMD EPYC).", "Together these used 9.8 vCPU-minutes."]}}